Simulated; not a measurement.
{"formula": "Ce3Tl", "space_group": "Pm-3m", "property": "magnetic moments under pressure", "method": {"name": "r²SCAN, from cells of slightly less and more volume with the shape and atoms relaxed, at 0 K", "program": "dft", "known_error": "In our tests of r²SCAN on three strongly magnetic metals, the net moment's fall with pressure was within 12% of the measured one in two of them, but three times too small in YFe₂, and in 29 crystals whose d ln m/d ln V was 1 or more, another meta-GGA found no magnetic order in half, and typically differed by a factor of two in the rest."}, "notes": ["The values leave out spin–orbit coupling.", "The remaining notes are on the crystal's structure and ground state.", "r²SCAN leaves the 4f electron of trivalent Ce at the Fermi level, which can make an insulator a metal. A partly filled 4f shell has several states in r²SCAN, and a calculation can end in one that is up to 0.1 eV per atom above the lowest.", "r²SCAN can give a metal moments that are too large, or that the real one lacks, and can choose the wrong order."], "caution": "Some of these results are doubtful; see the notes after them.", "values": {"log_moment_slope_with_log_volume": 1.1, "hydrostatic_bulk_modulus_GPa": 40.2}, "structure": {"cell": {"a": 4.906}, "sites": [["Ce", "3c", 0, 0.5, 0.5], ["Tl", "1a", 0, 0, 0]], "relaxed_in": "r²SCAN", "starting_structure": "a measured one from the Crystallography Open Database"}, "ground_state": {"method": "r²SCAN", "program": "dft", "energy_above_hull_meV_per_atom": 0, "magnetic_order": "ferromagnetic", "kind_of_order_is_decided_in_this_method": false}, "notes_on_the_results": {"notes": ["With 2% less and more volume (steps of 0.02 in ln V), and the shape and atoms relaxed, in the same magnetic order, the pressure changes by +0.81 and −0.80 GPa, which is a bulk modulus of 40.2 GPa.", "The integral of the spin density's size, which is 1.34 μB per atom, changes by −2.59% when squeezed and by +1.80% when stretched, so d ln m/d ln V is 1.10. The net moment changes by −0.110 and +0.074 μB per formula unit.", "Its elastic constants didn't settle whether the structure is mechanically stable, and these results are for it with its symmetry kept.", "The remaining notes are on the crystal's structure and ground state.", "Its volume ends 6% smaller than in the measured structure from which it began, which is beyond the usual error.", "The magnetic order is undecided, since the states that were compared may fill their orbitals differently."]}, "run_times": {"this_property": ["r²SCAN relaxation in a fixed cell, 3 runs (4 atoms, 2,048 k-points, spin-polarised, 1 step): 24 to 30 s each on 16 vCPUs (AMD EPYC), summing to 80 s."]}}